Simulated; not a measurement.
{"formula": "Na4Ga3Ge3O12Cl", "space_group": "P-43n", "property": "piezoelectric response", "method": {"name": "r²SCAN, from the Berry phases and stresses of strained cells, the Born charges and the vibrations at Γ, at 0 K", "program": "dft", "known_error": "In our tests of r²SCAN on three crystals like wurtzite, d₃₃ was 2 to 20% from the measured one, and a soft crystal's coefficients, or those whose electrons' and atoms' parts largely cancel, can be much further off."}, "notes": ["The coefficients are the independent ones of one domain, in Voigt's notation, with x along a and y in the plane of a and b. e is for a held strain, and d for a free crystal. Both change sign in the inverted crystal.", "The remaining notes are on the crystal's structure and ground state.", "The gap in r²SCAN is typically 20 to 30% too narrow, by our tests."], "values": {"largest_longitudinal_e_C_per_m2": 0.21, "largest_longitudinal_d_pC_per_N": 3.9, "largest_shear_d_pC_per_N": 6.7, "size_of_hydrostatic_d_pC_per_N": 0.0, "largest_longitudinal_g_mV_m_per_N": 77.5, "largest_thickness_coupling_k2_percent": 0.9, "largest_shear_thickness_coupling_k2_percent": 2.4, "largest_clamped_film_e31f_C_per_m2": 0.19, "largest_harvesting_figure_GPa": 0.74, "e_C_per_m2": {"e14": 0.18}, "d_pC_per_N": {"d14": 6.7}, "elastic_constants_GPa": {"C11": 75.7, "C12": 46.9, "C44": 26.4}}, "structure": {"cell": {"a": 9.115}, "sites": [["Na", "8e", 0.1694, 0.1694, 0.1694], ["Ga", "6c", 0.25, 0.5, 0], ["Ge", "6d", 0.25, 0, 0.5], ["O", "24i", 0.0826, 0.3618, 0.6454], ["Cl", "2a", 0, 0, 0]], "relaxed_in": "r²SCAN", "starting_structure": "a calculated one from the Materials Cloud three-dimensional crystals database, as copied in the data set Massive Atomic Diversity"}, "ground_state": {"method": "r²SCAN", "program": "dft", "energy_above_hull_meV_per_atom": 0, "magnetic_order": "none"}, "notes_on_the_results": {"notes": ["The longitudinal e is largest in size along [111], at +0.21 C/m². Of that, −0.23 comes from the electrons with the atoms held, and +0.44 from the atoms' shifts, to which the vibration at 779 cm⁻¹ (88% O, by kinetic energy) gives +0.30.", "A plate's most nearly longitudinal thickness vibration has a coupling k² of up to 0.9%, with the plate's normal along [111]. Along it, the static permittivity with the cell held is 5.5, and the stiffness against stretching is 92 GPa. A shear thickness vibration's k² is up to 2.4%, with the normal along [110]. Its motion is along (x, y, z) = (0.00, 0.00, 1.00), with an e of 0.18 C/m² in size and a stiffness at zero field of 26.4 GPa. The static permittivity along that normal is 5.5.", "In a film that its substrate holds in the plane, the transverse coefficient e₃₁,f, which is the charge on its faces for a stretch in the plane, is up to 0.19 C/m² in size, with the film's normal along (x, y, z) = (0.55, 0.55, 0.62). With that normal, e₃₁,f is −0.19 C/m² for a stretch along (x, y, z) = (0.71, −0.71, 0.00), against −0.18 for one across that. Of the −0.19, +0.21 comes from the electrons with the atoms held, and −0.40 from the atoms' shifts, to which the vibration at 779 cm⁻¹ (88% O, by kinetic energy) gives −0.28. The harvesting figure e₃₁,f²/ε is up to 0.74 GPa, with the normal along (x, y, z) = (0.55, 0.55, 0.62), where the film's relative permittivity is 5.6.", "In size, the largest longitudinal d is 3.9 pC/N, along [111]. The largest voltage coefficient g of a plate with electrodes on its faces, which is d over the free crystal's permittivity, both along its normal, is 77.5 mV m/N, along [111]. The largest shear coefficient of any cut is 6.7 pC/N in size, with the field along [001], and the shear in the plane normal to the field. The crystal isn't polar, so an equal pressure on all sides gives no polarisation."]}, "run_times": {"this_property": ["r²SCAN DFPT Γ-point phonons, permittivity and Born charges with their ground state (46 atoms, 3×3×3 k-mesh, further k-points of its own for the field's response): 3.5 min on 16 vCPUs (Intel Xeon).", "r²SCAN single point with Berry-phase polarisation (46 atoms, 3×3×3 k-mesh): 36 s on 4 vCPUs (Intel Xeon).", "r²SCAN single point with Berry-phase polarisation, 2 runs (46 atoms, 3×3×3 k-mesh): 22 to 23 s each on 16 vCPUs (Intel Xeon).", "Together these used 70 vCPU-minutes."]}}